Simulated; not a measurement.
{"step": "CHC(O)CCHCO* → CHC(O)CCHC* + O*", "face": "Ir(100)", "about": "Part of a network of reactions for the thermal atomic layer deposition of Ir on itself. The slab was cut from the crystal at rev-vdW-DF2's lattice (a = 3.859 Å), and is 7.7 Å thick, with its lowest 60% of atoms held. In rev-vdW-DF2 its surface energy is 22% above that of the lowest face that was tried, (111). In rev-vdW-DF2's tests of this slab with Cl, CO and an adatom, a finer k-mesh than the energies' moved an energy of adsorption by up to 0.009 eV (0.5%), a wider cell (where the site was the same) by 0.02 eV (0.9%), and more held layers by 0.06 eV (3.3%), where the percentages are of those energies' mean size. This face is as it was cut. A real clean Ir(100) takes on a denser, nearly hexagonal top layer, which many adsorbates undo, and which wasn't calculated.", "method": "Plane-wave PAW DFT in our DFT code. rev-vdW-DF2 made the structures and vibrations, from starts that learned potentials proposed, and r²SCAN+rVV10, optB88-vdW and RPBE are single points on those structures. optB88-vdW is close kin to rev-vdW-DF2, so their agreement shows little, and RPBE has no dispersion, so it binds large fragments too weakly. A star marks what is adsorbed. Each fragment is alone in its cell on a clean face, where a film that grows is crowded and rough. Energies are electronic, with no zero-point energy unless they say so. The slab is Ir80, with its lowest 48 atoms held, in a cell of 1.19 nm² by 25 Å, with a dipole correction. Its k-mesh is 2×2 shifted for structures and 3×3 shifted for energies, which are extrapolated from a Gaussian smearing of 0.2 eV. Each energy had a search for lower electronic states. rev-vdW-DF2's also tested for a magnet, and the other methods have spin only where it found one. Wavenumbers are with the slab held still, so by the reduced mass the stretch of a bond to one of its atoms is too low, by up to about half where that atom is much the lighter. Reactants and products are each at their lowest found, and apart, from runs that aren't among those timed here. Atoms count as bonded within 1.22 times the sum of their covalent radii plus 0.1 Å, and hollows of different stacking aren't told apart.", "search": "The learned potential PET-MAD began 18 scans and 40 guesses with the bonds half made, and refined the lowest, which it also tried at 24 other places. Another learned potential climbed from 32 copies of the lowest tops. DFT tried 3 of the lowest paths, and a lower one may exist. Moves between sites and conformers are taken to be faster than the step. One calculator jumped between all these structures, which is the likely cause of any warning on its trajectory's energy.", "known_errors": ["Against 15 barriers of small molecules on Ru, Rh, Ir and NiAl, derived from measurements (three are those of functionals that match molecular beams, one of them RPBE), the mean absolute error was 0.41 eV (46% of the mean size) in rev-vdW-DF2, 0.50 (55%) in r²SCAN+rVV10, 0.35 (39%) in optB88-vdW and 0.16 (18%) in RPBE. On average rev-vdW-DF2 put the 7 from the gas 0.56 eV (77%) too low, the 5 splittings on the surface 0.29 eV (31%) too low and the 3 recombinations 0.28 eV (22%) too high. In rev-vdW-DF2, 29 differences between them of over 0.2 eV (0.87 on average) were 58% off, and 86% had the right sign. So rev-vdW-DF2 missed our pass mark (0.2 eV and 25%, with differences under 50% off and 85% right in sign). RPBE met it. Trends between faces are barely tested. No measured case had a halogen, a precursor or a large ligand, or was on Mo or a silicide.", "A random 162 steps were searched again on PET-MAD alone, about three times as hard and from another seed. In rev-vdW-DF2 its top was over 0.1 eV lower (about 14% of a typical barrier) in 24, and that much higher in 11. Only 10 of the lower ones were converged saddles that lead to the products, and those were at most 0.5 eV lower.", "As a test of the program alone, VASP made r²SCAN+rVV10 single points on the same structures for 1099 steps of smaller fragments without spin. Its barriers differed from our DFT code's by a mean 0.004 eV (0.6% of their mean size), and by at most 0.03."], "outcome": "The top is a saddle that was converged on DFT's forces, with a negative curvature along its mode. DFT relaxations from its two sides gave the structures before and after it. Those could stop at 0.05 eV/Å, so either may be a shelf and no true minimum.", "top_above_the_reactants_eV": {"rev-vdW-DF2": 1.09, "r²SCAN+rVV10": 1.07, "optB88-vdW": 1.09, "RPBE": 1.3, "range": "0.23 eV, 20% of their mean size (0.02 eV without RPBE)"}, "reaction_energy_eV": {"rev-vdW-DF2": 0.08, "r²SCAN+rVV10": -0.01, "optB88-vdW": 0.07, "RPBE": 0.27, "range": "0.28 eV, 260% of their mean size (0.09 eV without RPBE)", "signs": "too near zero to tell"}, "rates": {"about": "By transition-state theory, at kT/h over the highest in free energy of the top and the two sides, with no tunnelling, diffusion or count of equivalent paths. Where two fragments meet, a constant is per site, and is to be multiplied by both coverages. The adsorbate's atoms vibrate harmonically on a rigid slab, with imaginary modes and those under 50 cm⁻¹ raised to that, which understates the entropy of what is loosely bound.", "°C": [200, 300, 400], "forward": {"rev-vdW-DF2_zero_point_change_to_the_top_eV": -0.03, "rev-vdW-DF2_prefactor_over_the_top_at_300_°C_per_s": "1.1e+12", "log10_rate_constant_per_s": {"rev-vdW-DF2": [0.8, 2.8, 4.2], "r²SCAN+rVV10": [1.0, 3.0, 4.3], "optB88-vdW": [0.8, 2.8, 4.2], "RPBE": [-1.4, 0.9, 2.6], "range": [2.4, 2.1, 1.7], "range_without_RPBE": [0.2, 0.2, 0.1]}}, "backward": {"rev-vdW-DF2_zero_point_change_to_the_top_eV": -0.02, "rev-vdW-DF2_prefactor_over_the_top_at_300_°C_per_s": "3.6e+12", "log10_rate_constant_per_s": {"rev-vdW-DF2": [2.0, 3.8, 5.2], "r²SCAN+rVV10": [1.3, 3.3, 4.7], "optB88-vdW": [1.8, 3.7, 5.1], "RPBE": [1.7, 3.6, 5.0], "range": [0.7, 0.5, 0.5], "range_without_RPBE": [0.7, 0.5, 0.5]}}}, "in_rev-vdW-DF2": {"apart": {"CHC(O)CCHCO*": "C to 2 Ir (×3); C to 1 Ir", "CHC(O)CCHC*": "C to 2 Ir (×3); C to 1 Ir", "O*": "O to 2 Ir"}, "along_the_path": {"before": {"eV_against_the_top_on_the_structures_mesh": -0.83, "parting_C8–O9_Å": 1.3, "bonded": "C to 2 Ir (×3); C to 1 Ir; O to 1 Ir"}, "top": {"eV_against_the_top_on_the_structures_mesh": 0.0, "parting_C8–O9_Å": 2.03, "bonded": "C to 2 Ir (×3); C to 1 Ir; O to 2 Ir"}, "after": {"eV_against_the_top_on_the_structures_mesh": -0.54, "parting_C8–O9_Å": 3.08, "bonded": "C to 2 Ir (×3); C to 1 Ir; O to 2 Ir"}}, "at_the_top": {"bonds_to_the_slab_Å": {"C1–Ir(s)": [2.07, 2.1], "C5–Ir(s)": [2.06, 2.16], "C6–Ir(s)": [2.2], "C8–Ir(s)": [1.88, 2.12], "O9–Ir(s)": [2.01, 2.03]}, "own_bonds_Å": {"C1–H2": 1.1, "C1–C3": 1.49, "C3–O4": 1.22, "C3–C5": 1.52, "C5–C6": 1.45, "C6–H7": 1.1, "C6–C8": 1.41}, "bader_charge_e": -1.32, "bader_charges_e": {"C1": -0.28, "H2": 0.07, "C3": 0.98, "O4": -1.05, "C5": -0.23, "C6": -0.01, "H7": 0.12, "C8": -0.18, "O9": -0.73}, "work_function_eV": {"clean": 5.81, "with_it": 5.99}, "d_band_centre_of_the_bonded_atoms_when_clean_eV": -2.02, "largest_move_of_a_slab_atom_Å": 0.2, "wavenumbers_cm-1": "385i 74 177 258 302 319 358 376 397 405 445 523 548 619 681 705 830 846 883 1050 1126 1146 1211 1316 1636 2998 3043", "structure_Å": "C1 0.00 0.00 1.63; H2 -0.89 0.00 2.28; C3 1.24 -0.19 2.43; O4 1.24 -0.46 3.62; C5 2.55 0.02 1.68; C6 3.27 1.16 2.20; H7 2.86 1.72 3.05; C8 4.30 1.70 1.40; O9 4.17 3.72 1.47; Ir(s) -0.01 1.41 0.07; Ir(s) 0.01 -1.32 0.05; Ir(s) 2.63 1.51 0.12; Ir(s) 2.81 -1.30 0.12; Ir(s) 5.61 1.41 0.07; Ir(s) 5.56 4.16 0.09; Ir(s) 2.75 4.17 0.09"}}, "run_times": ["a search for a fragment's poses with the learned potential PET-MAD (89 atoms): 1,129 s on 16 vCPUs (Intel Xeon).", "a search for a step's saddles with the learned potential PET-MAD (89 atoms): 386 s on 16 vCPUs (AMD EPYC).", "rev-vdW-DF2 search for a saddle and its ends in our DFT code, with the learned potential PET-MAD choosing the steps (89 atoms): 1,184 s on 16 vCPUs (Intel Xeon).", "rev-vdW-DF2 relaxation of a slab in our DFT code (80 atoms): 58 s on 16 vCPUs (Intel Xeon).", "rev-vdW-DF2 single point on a slab in our DFT code, with a search for lower electronic states, 3 runs (80 to 89 atoms): 29 to 1,436 s each on 16 vCPUs (AMD EPYC, Intel Xeon).", "r²SCAN+rVV10 single point on a slab in our DFT code, with a search for lower electronic states, 2 runs (80 to 89 atoms): 193 to 545 s each on 16 vCPUs (AMD EPYC, Intel Xeon).", "optB88-vdW single point on a slab in our DFT code, with a search for lower electronic states, 2 runs (80 to 89 atoms): 49 to 148 s each on 16 vCPUs (AMD EPYC, Intel Xeon).", "RPBE single point on a slab in our DFT code, with a search for lower electronic states, 2 runs (80 to 89 atoms): 54 to 56 s each on 16 vCPUs (AMD EPYC).", "searches for saddles and their ends with a learned potential, and not DFT (89 atoms): 11 s on one shared H100.", "rev-vdW-DF2 force constants of an adsorbate by finite differences in our DFT code, 2 runs (89 atoms): 646 to 720 s each on 16 vCPUs (AMD EPYC)."]}